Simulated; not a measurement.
{"formula": "NiRh6Ga", "space_group": "C2/m", "property": "plasma frequency and Fermi velocity", "method": {"name": "r²SCAN", "program": "The DFT code and BoltzTraP2 26.3.1", "known_error": "In our tests on 28 metals, its plasma frequencies missed the measured ones by 13% in the median and were mostly too high, most of all in the magnets Fe and FeSn, at 1.7 and 2.6 times the measured."}, "notes": ["BoltzTraP2 interpolated the bands from 12751 irreducible k-points. The sums over the Fermi surface are at 300 K, without spin–orbit coupling. The plasma frequency is Drude's, unscreened. All electrons are taken to have one mean free path λ, which isn't calculated. Correlations that make electrons heavier are left out.", "These are the figures of the magnetic order that is given, and can change much with that order.", "The remaining notes are on the crystal's structure and ground state.", "r²SCAN can give a metal moments that are too large, or that the real one lacks, and can choose the wrong order."], "caution": "The crystal's structure or ground state is in some doubt; see the notes after the results.", "values": {"plasma_frequency_eV": 3.47, "rms_fermi_velocity_1e5_m_per_s": 2.59, "resistivity_times_mean_free_path_1e-16_ohm_m2": 12.5, "lowest_plasma_frequency_eV": 2.95, "highest_plasma_frequency_eV": 3.73, "resistivity_times_mean_free_path_along_best_axis_1e-16_ohm_m2": 11.4, "resistivity_times_mean_free_path_along_worst_axis_1e-16_ohm_m2": 15.3, "spin_polarisation_of_current_percent": 8}, "structure": {"cell": {"a": 8.392, "b": 3.786, "c": 7.567, "beta": 116.84}, "sites": [["Ni", "2a", 0, 0, 0], ["Rh", "4i", 0.2512, 0, 0.3741], ["Rh", "4i", 0.2484, 0, 0.8751], ["Rh", "4i", 0.4991, 0, 0.7567], ["Ga", "2c", 0, 0, 0.5]], "relaxed_in": "r²SCAN", "starting_structure": "a calculated one from the Alexandria database"}, "ground_state": {"method": "r²SCAN", "program": "dft", "energy_above_hull_meV_per_atom": 44, "magnetic_order": "ferromagnetic", "kind_of_order_is_decided_in_this_method": false}, "notes_on_the_results": {"notes": ["The plasma frequency is 3.73 eV at 5° from c, 3.68 along b and 2.95 at 5° from the normal to the bc plane, with a root mean square of 3.47.", "The resistivity times λ is 11.4 × 10⁻¹⁶ Ω m² along b, 11.5 at 7° from c and 15.3 at 7° from the normal to the bc plane, with a harmonic mean of 12.5.", "The mean plasma frequency is 2.55 eV for the majority spin and 2.35 eV for the minority spin, which add in squares. In these sums the two spins have 0.44 and 0.48 states per eV and atom, with root-mean-square velocities of 2.75 and 2.44 × 10⁵ m/s. With one relaxation time, the current's spin polarisation is 8%, in favour of the majority spin.", "The remaining notes are on the crystal's structure and ground state.", "The magnetic order is undecided, since the lowest states are too close to rank with confidence."]}, "run_times": {"this_property": ["r²SCAN single point with band energies, 40 runs (8 atoms, 960 k-points, spin-polarised): from 26 s (bands at 555 k-points) to 50 s (bands at 320 k-points) on 16 vCPUs (AMD EPYC), summing to 23 min.", "BoltzTraP2, band interpolation and Boltzmann transport, 3 runs (8 atoms): from 5 s (17 bands, 202 irreducible k-points) to 13 s (18 bands, 1,440 irreducible k-points) on 4 vCPUs (Intel Xeon), summing to 24 s.", "BoltzTraP2, band interpolation and Boltzmann transport, 2 runs (8 atoms, 18 bands): 51 s (4,437 irreducible k-points) and 8.4 min (12,751 irreducible k-points) on 32 vCPUs.", "Together these used 11 vCPU-hours."]}}